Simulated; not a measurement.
{"molecule": "OCH3", "what": "The cross section and rate for the ionisation of methoxy radical by electrons, with its polarisability, in the gas", "formula": "CH3O", "smiles": "C[O]", "about": "Each species is calculated as one molecule in vacuum, in its lowest form found. Molecules are chosen to fill series, and some have never been made.", "series": ["The ions of fluoromethoxy radicals, in the gas", "The ions of the oxyl radicals EX3O of carbon and silicon, in the gas"], "method": {"structure": "The lowest form found of the neutral, a doublet, from starts that the learned potential OrbMol-v2 proposed. It was relaxed in ωB97X-D3(BJ), in PySCF.", "cross_section": "The binary-encounter-Bethe (BEB) model of Kim and Rudd (Phys. Rev. A 50, 3954), a formula with no fitted constant, on the binding and kinetic energies of Hartree–Fock orbitals from PySCF 2.15.1. Those are in def2-TZVP. The level with the largest share (98%) of the orbital that ωB97X-D3(BJ)'s ion lacks is moved to ωB97M-V's vertical ionisation energy, as is any that lies above that, and the others keep Hartree–Fock's energies, which are often too deep. The rates depend strongly on those levels, so they're rougher than the peak. It's the total over all the ions that a collision gives, but leaves out excitation followed by autoionisation. Orbitals of like energies are listed together.", "on_G₀W₀'s_levels": "The same sum, on ωB97X-D3(BJ)'s orbitals in that basis, with their binding energies from PySCF's G₀W₀ (density-fitted, by analytic continuation), and with no level moved. Each estimates a band of the photoelectron spectrum, without spin–orbit coupling, though beyond about 20 eV a real band often breaks up into satellites. Levels that DFT puts deeper than 40 eV only keep DFT's energies, and are marked so. A level's make-up is Löwdin's, in the free atoms' orbitals. Each spin has levels of its own, which only roughly stand for the ion's multiplets.", "dipole_and_polarisability": "ωB97M-V without its VV10 term, in PySCF, with all electrons in x2c-TZVPPall and diffuse functions. The polarisability is the electronic part alone, from the dipole in small static fields."}, "checks_against_measurements": ["On 13 measured peak cross sections of main-group molecules (etchants, CO2 and halides of Si, Ga, Ge and Sn), BEB on Hartree–Fock's levels is off by a mean of 1.54 Å² (20.6%), and it misses the limits that were set beforehand (20% in values, 50% in their differences, and 85% of those with the right sign). Its mean signed error is -9.8%, and its largest is 3.71 Å². Its differences between related molecules are 38% off, and 10 of the 11 that are clearly not zero have the right sign. On those 13, BEB on G₀W₀'s levels is off by 22.7%, and misses the limits too. On 7 more (alcohols, oxides of nitrogen and C2H2), which are too few to judge, the two are off by 12.5% and 20.6%, or 16.1% and 19.5% with a rough value for SiMe4.", "The rates, and the cross sections away from the peak, aren't checked.", "On 240 measured photoelectron bands up to 20 eV, of 50 small closed-shell molecules with no metal (matched in order), G₀W₀ is off by a mean of 0.24 eV (1.6%) and at most 1.0 eV, which passes the limit of 3% that was set beforehand. On 58 measured first bands of closed shells, many with heavy atoms, G₀W₀ is off by a mean of 0.15 eV (1.3%) and at most 0.5 eV, which passes the limit of 3% that was set beforehand. Radicals' aren't checked.", "On 16 measured polarisabilities (of hydrides, halides, three metallocenes and OsO4), ωB97M-V is off by a mean of 0.31 Å³ (3.6%), which passes the limit of 6% that was set beforehand, as do its trends. It had no case like this one, so this counts as unchecked."], "vertical_ionisation_energy_eV": {"ωB97M-V": 10.77, "PBE0-D3(BJ)": 10.69, "r²SCAN-D4": 10.58, "B2GP-PLYP-D3(BJ)": 10.83, "CCSD(T)": 10.87}, "Hartree–Fock_orbitals_[binding_eV,kinetic_eV,electrons]": [[12.1, 55.3, 1, "moved to the ionisation energy"], [13.0, 53.2, 1], [14.1, 44.4, 1], [15.8, 31.2, 1], [16.2, 51.4, 1], [17.1, 56.3, 1], [17.4, 35.2, 1], [17.8, 39.9, 1], [19.2, 52.0, 1], [24.2, 46.1, 1], [25.1, 43.9, 1], [34.7, 67.4, 1], [38.3, 76.0, 1], [307.0, 436.0, 2], [560.5, 794.5, 2]], "BEB_cross_section_Å²": {"12 eV": 0.0482, "15 eV": 0.24, "20 eV": 0.917, "30 eV": 2.27, "50 eV": 3.61, "70 eV": 4.04, "100 eV": 4.11, "200 eV": 3.46, "500 eV": 2.13, "1000 eV": 1.31}, "its_peak": {"eV": 90, "Å²": 4.13}, "BEB_rate_coefficient_for_Maxwellian_electrons_m³_per_s": {"kT = 2 eV": {"value": 3.8e-17, "with_the_methods'_highest_and_lowest_ionisation_energies": [3.7e-17, 4.1e-17]}, "kT = 3 eV": {"value": 4e-16, "with_the_methods'_highest_and_lowest_ionisation_energies": [3.9e-16, 4.2e-16]}, "kT = 5 eV": {"value": 3.4e-15, "with_the_methods'_highest_and_lowest_ionisation_energies": [3.3e-15, 3.4e-15]}, "kT = 10 eV": {"value": 2.2e-14, "with_the_methods'_highest_and_lowest_ionisation_energies": [2.2e-14, 2.2e-14]}}, "on_G₀W₀'s_levels": {"G₀W₀_levels_[binding_eV,kinetic_eV,electrons,make-up]": [[11.0, 59.2, 1, "78% O 2p"], [11.7, 59.5, 1, "75% O 2p"], [12.8, 56.3, 1, "60% O 2p, 22% H 1s"], [15.1, 58.2, 1, "64% O 2p"], [15.6, 29.0, 1, "56% C 2p, 30% H 1s"], [15.8, 59.0, 1, "64% O 2p"], [16.4, 33.0, 2, "51% C 2p, 24% H 1s"], [17.1, 40.1, 1, "40% C 2p, 38% O 2p"], [22.1, 46.3, 1, "32% C 2s, 32% H 1s"], [22.7, 45.3, 1, "35% C 2s, 33% H 1s"], [30.8, 68.9, 1, "61% O 2s"], [32.4, 73.8, 1, "67% O 2s"], [281.1, 435.5, 2, "99% C 1s", "DFT's"], [523.9, 793.9, 2, "100% O 1s", "DFT's"]], "BEB_cross_section_Å²": {"12 eV": 0.044, "15 eV": 0.306, "20 eV": 1.16, "30 eV": 2.66, "50 eV": 4.09, "70 eV": 4.53, "100 eV": 4.56, "200 eV": 3.81, "500 eV": 2.32, "1000 eV": 1.43}, "its_peak": {"eV": 86, "Å²": 4.6}, "BEB_rate_coefficient_for_Maxwellian_electrons_m³_per_s": {"kT = 2 eV": 4.7e-17, "kT = 3 eV": 5e-16, "kT = 5 eV": 4.1e-15, "kT = 10 eV": 2.6e-14}, "agreement": "Its first level, at 11.01 eV, is 2% above ωB97M-V's vertical ionisation energy. Its peak is 11% above that on Hartree–Fock's levels, and its rate at kT = 3 eV is 24% above theirs."}, "in_ωB97M-V": {"dipole_moment_D": 2.03, "mean_polarisability_Å³": 3.03}, "atoms_in_ωB97X-D3(BJ)_Å": "C 0.000 0.000 0.000; O 1.362 -0.062 0.098; H -0.207 0.932 -0.560; H -0.425 -0.826 -0.588; H -0.495 0.099 0.976", "run_times": ["ωB97X-D3(BJ) relaxations of a neutral species, with its vibrations, and its single points in four functionals and with spin–orbit coupling, and its ions at that structure, its Hartree–Fock orbitals and its dipole in small fields, in PySCF (5 atoms): 64 s on 4 vCPUs (AMD EPYC).", "ωB97X-D3(BJ) single points of a neutral and its cation, with the neutral's Hartree–Fock orbitals and G0W0 levels, in PySCF (5 atoms): 11 s on 4 vCPUs (AMD EPYC)."]}